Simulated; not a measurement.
{"formula": "Ba3Pt2Bi4", "space_group": "C2/m", "property": "Bader charges", "method": {"name": "r²SCAN+rVV10, with Bader's analysis of the density", "program": "our DFT code", "known_error": "In our tests on over 100 crystals, our DFT code's and VASP's mean charges of an element differed by 0.01 e in the median, and by about 0.3 e at most, in perchlorates, where our DFT code's match a calculation with all the electrons."}, "notes": ["Sites are numbered by element in the order of the structure's list, and are given only where an element's atoms differ by 0.05 e or more.", "A Bader charge is not an oxidation state: in a salt it's usually smaller, and in an alloy it also counts how the atoms share the space.", "Our own script averages the atoms' charges, and gives any maximum of the density on a bond between two like atoms of a non-metal or metalloid to those atoms.", "Electrons between the atoms, as in an electride, count as an atom's unless the density has a maximum there.", "The values leave out spin–orbit coupling."], "caution": "The crystal's structure or ground state is in some doubt; see the notes after the results.", "structure": {"cell": {"a": 12.755, "b": 4.901, "c": 9.688, "beta": 98.42}, "sites": [["Ba", "2a", 0, 0, 0], ["Ba", "4i", 0.3335, 0, 0.3443], ["Pt", "4i", 0.3777, 0, 0.6913], ["Bi", "4i", 0.0479, 0, 0.3607], ["Bi", "4i", 0.3001, 0, 0.9361]], "relaxed_in": "r²SCAN+rVV10", "starting_structure": "a calculated one from the Alexandria database"}, "values": {"mean_charges_e": {"Ba": 1.31, "Pt": -1.1, "Bi": -0.43}, "charges_of_unlike_sites_e": {"Ba1": 1.25, "Ba2": 1.33, "Bi1": -0.39, "Bi2": -0.47}, "mean_basin_volumes_Å3": {"Ba": 28.8, "Pt": 32.3, "Bi": 37.1}}, "ground_state": {"method": "r²SCAN+rVV10", "program": "our DFT code", "energy_above_hull_meV_per_atom": 39, "magnetic_order": "none"}, "notes_on_the_results": {"notes": ["The remaining notes are on the crystal's structure and ground state.", "Started from a learned potential's guess instead, DFT relaxes the crystal into another form, with space group C2/m and 33.39 Å³ per atom, which is 15 meV per atom lower.", "Another structure of this formula, one from Alexandria in space group C2/m too but with its atoms arranged differently, lies 15 meV per atom below the crystal."]}, "run_times": {"this_property": ["Our DFT code, r²SCAN+rVV10 single point with Bader charges (9 atoms, 300 k-points): 18 s on 16 vCPUs (AMD EPYC)."]}}